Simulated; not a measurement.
{"formula": "LiHg2AlS4", "space_group": "I-4", "property": "effective masses", "method": {"name": "r²SCAN without spin–orbit coupling or phonons, as the bare bands' conductivity masses, averaged over each edge's carriers at 300 K", "program": "The DFT code and BoltzTraP2 26.3.1", "known_error": "In our tests against HSE06 with spin–orbit coupling, r²SCAN's mean masses were 8% off for the electrons of 12 semiconductors and 13% off for the holes of nine, which were mostly too light."}, "notes": ["A carrier's mass is the harmonic mean over directions.", "The distance to the next band is the least at one k-point, among the states within 0.1 eV of the edge.", "The remaining notes are on the crystal's structure and ground state.", "The gap in r²SCAN is typically 20 to 30% too narrow, by our tests."], "structure": {"cell": {"a": 5.638, "c": 11.339}, "sites": [["Li", "2a", 0, 0, 0], ["Hg", "2b", 0, 0, 0.5], ["Hg", "2c", 0, 0.5, 0.25], ["Al", "2d", 0, 0.5, 0.75], ["S", "8g", 0.2145, 0.2619, 0.8701]], "relaxed_in": "r²SCAN", "starting_structure": "a calculated one from the Alexandria database"}, "values": {"electron_mass_mₑ": 0.26, "electron_masses_by_direction_mₑ": {"in the ab plane": 0.25, "along c": 0.31}, "electron_density_of_states_mass_mₑ": 0.26, "effective_density_of_conduction_states_at_300_K_per_cm3": 3.2e+18, "conduction_bottom_at": "Γ", "distance_to_the_next_conduction_band_eV": 1.55, "hole_mass_mₑ": 1.4, "hole_masses_by_direction_mₑ": {"in the ab plane": 1.5, "along c": 1.4}, "hole_density_of_states_mass_mₑ": 2.8, "effective_density_of_valence_states_at_300_K_per_cm3": 1.2e+20, "valence_top_at": "Γ", "distance_to_the_next_valence_band_eV": 0.0}, "ground_state": {"method": "r²SCAN", "program": "dft", "energy_above_hull_meV_per_atom": 20, "magnetic_order": "none"}, "run_times": {"this_property": ["r²SCAN single point with band energies, 2 runs (8 atoms, 4×4×4 k-mesh): 17 s (bands at 49 k-points) and 34 s (bands at 131 k-points) on 4 vCPUs (Intel Xeon).", "r²SCAN single point with band energies, 4 runs (8 atoms, 4×4×4 k-mesh): from 15 s (bands at 320 k-points) to 18 s (bands at 268 k-points) on 16 vCPUs (Intel Xeon), summing to 66 s.", "BoltzTraP2, band interpolation and Boltzmann transport (8 atoms, 4 bands, 701 irreducible k-points): 17 s on 4 vCPUs (AMD EPYC).", "Together these used 22 vCPU-minutes."]}}